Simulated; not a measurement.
{"formula": "BaAg2BS4", "space_group": "I-42m", "property": "orbital make-up of the electronic states", "method": {"name": "r²SCAN, with Löwdin's projections of the states", "program": "our DFT code", "known_error": "In our tests on 61 crystals, our DFT code and VASP agreed within 0.05 eV on a centre and 1 point on a share nine times in ten, but another choice of orbitals often changes a share by 10 to 60% of itself, and typically moves a centre by 0.1 eV, or by 0.3 for an early metal's d and 0.7 for a metal's p."}, "notes": ["Our DFT code projects the states on free atoms' orbitals, made orthogonal by Löwdin's method, and our own script averages over energy, so counts and shares are approximate.", "A shell's centre is the mean energy of the middle 80% of its filled states, over all its element's atoms, and its marks are the means around their 10% and 90% points. Its count includes its share of the bonds, so a formally empty shell has one too.", "Energies are from the Fermi level, and states are counted down to −12 eV, or −17 for Ba 5p, B 2p and S 3p. A shell may have gaps between its marks, so its centre is a mean and needn't be a level. Weight in a distant band can pull a mark far out, and the centre too.", "Densities of states are of both spins, and are converged to about 5%, except beside narrow peaks and in dips. Those at the Fermi level are averaged over about 0.1 eV, so beside a steep edge they take in its tail.", "The rest of the states lies in shells that aren't named, such as most elements' outer s, or in no orbital, as between the atoms. Most metals' empty p shells aren't projected on, so their neighbours' counts and shares take in part of that weight.", "The empty d shell of Ba is projected on for the shares, and not for the counts.", "The d shell of Ba is wide enough to take in part of the neighbours' states, so its weight at the Fermi level can be too high.", "These states are calculated without spin–orbit coupling, which would split Ba 5p."], "structure": {"cell": {"a": 6.545, "c": 7.692}, "sites": [["Ag", "4d", 0, 0.5, 0.25], ["Ba", "2a", 0, 0, 0], ["B", "2b", 0, 0, 0.5], ["S", "8i", 0.1746, 0.1746, 0.3627]], "relaxed_in": "r²SCAN", "starting_structure": "a calculated one from the Alexandria database"}, "values": {"filled_shells": {"Ag 4d": {"electrons_per_atom": 9.7, "centre_eV": -3.8, "lower_mark_eV": -5.0, "upper_mark_eV": -2.2}, "Ba 5p": {"electrons_per_atom": 6.0, "centre_eV": -12.23, "lower_mark_eV": -13.2, "upper_mark_eV": -11.4}, "B 2p": {"electrons_per_atom": 2.3, "centre_eV": null, "lower_mark_eV": null, "upper_mark_eV": -2.8}, "S 3p": {"electrons_per_atom": 4.8, "centre_eV": -2.89, "lower_mark_eV": -5.9, "upper_mark_eV": -0.7}}, "states_at_the_fermi_level_per_eV_per_atom": 0.46, "mean_states_per_eV_per_atom_in_ranges_from_the_fermi_level": {"−1.5 to 0 eV": 0.58, "−0.3 to 0 eV": 0.4, "0 to 0.3 eV": 0.32, "0 to 1.5 eV": 0.084}, "shares_at_the_fermi_level_percent": {"S 3p": 71, "Ag 4d": 21, "Ba 5d": 2, "B 2p": 1, "the rest": 5}, "states_at_the_fermi_level_per_eV_per_atom_of_its_element": {"Ag 4d": 0.39, "Ba 5d": 0.076, "B 2p": 0.039, "S 3p": 0.66}}, "ground_state": {"method": "r²SCAN", "program": "our DFT code", "energy_above_hull_meV_per_atom": 16, "magnetic_order": "none"}, "notes_on_the_results": {"notes": ["Part of B 2p lies far down, among the s bands, which pull its lower mark down to −13.2 eV, and can pull its centre too, which comes out at −7.20 eV, so neither is given as a value.", "Within 1.5 eV of the Fermi level the density of states, per eV and atom and averaged over about 0.1 eV, is highest (0.96) at −1.35 eV. Within 1.5 eV of the Fermi level it is lowest (0.000) at the upper end of that range."]}, "run_times": {"this_property": ["Our DFT code, r²SCAN single point with density of states, 2 runs (8 atoms, 8×8×8 k-mesh, 14×14×14 k-mesh for the density of states): 22 to 23 s each on 16 vCPUs (AMD EPYC).", "Of these, the runs added for the analysis of the shells (methods run: r²SCAN) used 5.9 vCPU-minutes.", "Of these, the runs added for the analysis of the Fermi level (methods run: r²SCAN) used 6.1 vCPU-minutes.", "A calculation may also rest on runs that weren't added for it."]}}